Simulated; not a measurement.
{"formula": "La2ZnMnO6", "space_group": "C2/m", "property": "altermagnetism and spin splitting", "method": {"name": "r²SCAN+U (U = 1.7 eV on Mn)", "program": "dft", "known_error": "Its classing of a given order agreed with a second analysis for all 137 antiferromagnets in our tests, so it is as sure as the calculated order and structure."}, "notes": ["These values belong to the calculated collinear order, which may well not be the real one, and another order would have others.", "The remaining notes are on the crystal's structure and ground state.", "In our tests on oxides, the gap in r²SCAN with a U missed measured ones by 0.5 eV on average, and was about as often too wide as too narrow.", "r²SCAN+U can choose the wrong magnetic order, or give one to a crystal that really has none."], "values": {"is_altermagnet": false, "largest_spin_moment_within_a_sphere_μB": 2.61}, "structure": {"cell": {"a": 9.515, "b": 5.475, "c": 5.561, "beta": 125.34}, "sites": [["La", "4i", 0.2497, 0, 0.7436], ["Zn", "2a", 0, 0, 0], ["Mn", "2d", 0, 0.5, 0.5], ["O", "4i", 0.2608, 0, 0.185], ["O", "8j", 0.0417, 0.2579, 0.3035]], "relaxed_in": "r²SCAN+U (U = 1.7 eV on Mn)", "starting_structure": "a calculated one from the Alexandria database"}, "ground_state": {"method": "r²SCAN+U", "program": "dft", "energy_above_hull_meV_per_atom": 0, "magnetic_order": "antiferromagnetic"}, "notes_on_the_results": {"notes": ["In the calculated order, spins are opposed in 2/3 of the Mn–Mn pairs at 5.48 Å and in half at 5.52 Å. The real crystal's pattern can be another.", "It isn't an altermagnet, since a translation takes one spin's atoms to the other's, which makes the two spins' bands the same at every k-point. None of the orders that were searched is one."]}}